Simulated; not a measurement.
{"formula": "AgNpH2Cl8", "space_group": "P-1", "property": "relaxed structure and formation energy", "method": {"name": "r²SCAN+rVV10", "program": "dft", "known_error": "On molecular and organic crystals with hydrogen in our tests, none with a Hubbard U, it put 14 formation energies 0.1 eV per atom below their measured enthalpies, and made volumes 5% too small, on average."}, "notes": ["A learned potential took the relaxation's first steps, and DFT finished it. No distortion of lower symmetry was looked for, except any that an order of spins or orbitals brings, so the crystal may be unstable against one.", "The values with spin–orbit coupling rest on a further run, with no atom moved and the spins started along c. All the others leave it out. With Pa to Cm we haven't tested the coupling's effect on the formation energy against measurement, and it can differ much between functionals and between programs.", "The hull is built from a list of measured and predicted phases of these elements, in the same method. Most of those were relaxed by a learned potential and then loosely by DFT, which in a few left the potential's cell as it was.", "In our tests the cohesive energies of 22 transition metals missed by 0.4 eV per atom on average, and a compound carries its elements' errors in proportion.", "In our tests the cohesive energies of Th to Cm missed by up to 1 eV per atom.", "A label such as Cl1 counts that element's sites, in the structure's order.", "Through its 6 Cl, Ag shares edges with 2 Np. Through its 6 Cl, Np shares edges with 2 Ag.", "Our list of phases has no other structure of this formula, so none was compared.", "A partly filled 5f shell has several states in r²SCAN, and a calculation can end in one that is up to 0.1 eV per atom above the lowest, with another gap and another ranking of the magnetic orders.", "The moments on neptunium are the spins alone, without the orbital moment, which opposes the spin and is usually as large or larger. The real moments on neptunium, and their order, may be quite different, or they may vanish.", "Neptunium has no stable isotope, so this crystal is radioactive.", "Its gap is called direct or indirect in the zone of the magnetic cell, which is twice as large as the crystal's primitive cell and folds its bands. r²SCAN puts the filled 5f levels of neptunium too high and the empty ones too low, so the real gap may be much wider than r²SCAN's, as it was by 1.5 to 2 eV in our tests of three dioxides.", "r²SCAN+rVV10 can choose the wrong magnetic order, or give one to a crystal that really has none."], "caution": "Some of these results are doubtful; see the notes after them.", "values": {"formation_energy_eV_per_atom": -1.25, "energy_above_hull_meV_per_atom": 17, "cohesive_energy_eV_per_atom": 3.19, "band_gap_eV": 0.52, "gap_is_direct": true, "least_direct_gap_eV": 0.52, "density_g_per_cm3": 3.62, "volume_Å3_per_atom": 24.11, "magnetic_order": "antiferromagnetic", "kind_of_order_is_decided_in_this_method": false, "net_moment_μB_per_formula_unit": 0.0, "formation_energy_with_spin_orbit_eV_per_atom": -1.258, "band_gap_with_spin_orbit_eV": 0.5, "dimensions_of_bonding": 1, "is_polar": false, "nearest_neighbours_Å": {"H–Cl": 1.3, "Np–Cl": 2.51, "Ag–Cl": 2.66}, "neighbours": {"Ag": "6 Cl (2 at 2.66, 2 at 2.67 and 2 at 2.80 Å) [AgCl₆ octahedron]", "Np": "6 Cl (2 at 2.51 and 4 at 2.54 Å) [NpCl₆ octahedron, angles 87 to 93°]", "H": "1 Cl at 1.30 Å, facing 1 Cl at 2.37 Å (Cl–H···Cl 167°)", "Cl1 and Cl2": "1 Np at 2.54 Å and 1 Ag at 2.66 to 2.67 Å", "Cl3": "1 H at 2.37 Å (bonded to another atom) and 1 Np at 2.51 Å", "Cl4": "1 H at 1.30 Å and 1 Ag at 2.80 Å"}, "shortest_distances_of_other_pairs_Å": {"Ag–Np": 3.67}, "lowest_mixture_of_other_formulas": [{"formula": "NpCl4", "space_group": "I4_1/a", "share_of_atoms": 0.347, "formation_energy_eV_per_atom": -2.186, "structure_is_by_analogy": true}, {"formula": "HCl", "space_group": "Cmc2_1", "share_of_atoms": 0.333, "formation_energy_eV_per_atom": -0.632, "structure_is_from": "the Materials Project"}, {"formula": "Ag3Cl5", "space_group": "C2/m", "share_of_atoms": 0.222, "formation_energy_eV_per_atom": -0.621, "structure_is_by_analogy": true}, {"formula": "NpCl6", "space_group": "P-3m1", "share_of_atoms": 0.097, "formation_energy_eV_per_atom": -1.637, "structure_is_by_analogy": true}], "energy_above_that_mixture_meV_per_atom": 17}, "structure": {"cell": {"a": 6.125, "b": 6.447, "c": 7.331, "alpha": 89.79, "beta": 89.95, "gamma": 87.69}, "sites": [["Ag", "1a", 0, 0, 0], ["Np", "1b", 0, 0, 0.5], ["H", "2i", 0.2677, 0.3579, 0.1752], ["Cl", "2i", 0.2492, 0.8279, 0.2624], ["Cl", "2i", 0.2496, 0.8304, 0.7383], ["Cl", "2i", 0.2376, 0.3089, 0.4947], ["Cl", "2i", 0.265, 0.343, -0.0013]], "relaxed_in": "r²SCAN+rVV10", "before_relaxation": {"source": "a calculated one from the Alexandria database", "space_group": "P-1", "cell": {"a": 6.775, "b": 7.122, "c": 7.542, "alpha": 89.04, "beta": 89.7, "gamma": 88.98}, "sites": [["Ag", "1a", 0, 0, 0], ["Np", "1b", 0, 0, 0.5], ["H", "2i", 0.2597, 0.3235, 0.1798], ["Cl", "2i", 0.2107, 0.8349, 0.2669], ["Cl", "2i", 0.221, 0.8495, 0.7371], ["Cl", "2i", 0.2235, 0.279, 0.4814], ["Cl", "2i", 0.2623, 0.3221, 0.0069]]}}, "notes_on_the_results": {"notes": ["The strongest bonds, judged by their lengths, form chains, and the shortest contact between those is H–Cl at 3.10 Å. Between atoms other than H it is Cl–Cl at 3.59 Å.", "The formation energy is relative to fcc Ag, α-Np, H₂ molecules and Cl₂ molecules.", "The NpCl₄ in the mixture lies 5 meV per atom below a measured form, which is in space group I4_1/amd (COD 4031207).", "The magnetic order is undecided, since the lowest states are too close to rank with confidence.", "The gap depends on the order: in r²SCAN+rVV10 and on the same k-points, another state, with a net moment of 2.0 μB per formula unit, has a gap that is 0.07 eV narrower.", "Spin–orbit coupling changes the gap by at most a third, and on average narrows the direct gaps by under a third of the least one, so the bands are taken not to be inverted by it."]}, "run_times": {"relaxation_and_ground_state": ["The learned potential PET-OMat, first guess at the structure, which DFT may not use (12 atoms): 10 s on 4 vCPUs (AMD EPYC).", "r²SCAN+rVV10 single point, 23 runs (spin-polarised): from 14 s to 1.9 min (both of those: 24 atoms, 24 k-points, light settings) on 16 vCPUs, summing to 19 min.", "r²SCAN+rVV10 single point (12 atoms, 48 k-points, light settings): 14 s on 4 vCPUs (AMD EPYC).", "r²SCAN+rVV10 relaxation, 4 runs (spin-polarised): from 81 s (12 atoms, 144 k-points, 2 steps) to 7.1 min (24 atoms, 72 k-points, 2 steps) on 16 vCPUs, summing to 15 min.", "r²SCAN+rVV10 single point with band energies, 3 runs (24 atoms, spin-polarised): from 2.2 min (72 k-points, bands at 55 k-points) to 6.2 min (72 k-points, bands at 130 k-points) on 16 vCPUs, summing to 14 min.", "r²SCAN+rVV10+SOC single point with band energies, 2 runs (24 atoms, 24 k-points): 9.9 min (bands at 16 k-points) and 70 min (with a search for the band edges over many further k-points) on 16 vCPUs (Intel Xeon).", "Together these used 34 vCPU-hours."]}}